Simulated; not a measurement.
{"formula": "CeSCl", "space_group": "Pbca", "property": "magnetic ordering temperature, exchange couplings and magnons", "method": {"name": "r²SCAN+rVV10 fit to collinear orders' energies, with a classical Monte Carlo", "program": "The DFT code and UppASD 6.0.2", "known_error": "Our tests had too few crystals with such spins to give its error."}, "notes": ["These values belong to the calculated collinear order, which may well not be the real one, and another order would have others.", "The couplings are from the energies of collinear orders, with the relaxed crystal held. 23 runs were made, in cells of up to 48 atoms. The k-meshes have 24 to 36 points.", "The Curie–Weiss temperature is much rougher than an ordering temperature, and can have the wrong sign where couplings compete.", "With the same couplings, quantum spins S would have mean-field and Curie–Weiss temperatures (S + 1)/S times as large as these classical ones.", "The remaining notes are on the crystal's structure and ground state.", "r²SCAN leaves the 4f electron of trivalent Ce at the Fermi level, which can make an insulator a metal. A partly filled 4f shell has several states in r²SCAN, and a calculation can end in one that is up to 0.1 eV per atom above the lowest.", "Beside the open 4f shell of trivalent Ce, Eu or Yb, the gap in r²SCAN+rVV10 usually opens at the 4f levels, and was 4 to 8 times too narrow in our tests on five oxides.", "r²SCAN+rVV10 can choose the wrong magnetic order, or give one to a crystal that really has none."], "caution": "Some of these results are doubtful; see the notes after them.", "values": {"curie_temperature_K": null}, "structure": {"cell": {"a": 6.849, "b": 13.474, "c": 6.967}, "sites": [["Ce", "8c", 0.2412, 0.0994, 0.0359], ["S", "8c", 0.0008, 0.0253, 0.7426], ["Cl", "8c", 0.1312, 0.7125, 0.3767]], "relaxed_in": "r²SCAN+rVV10", "starting_structure": "a calculated one from the Materials Project"}, "ground_state": {"method": "r²SCAN+rVV10", "program": "dft", "energy_above_hull_meV_per_atom": 16, "magnetic_order": "ferromagnetic", "kind_of_order_is_decided_in_this_method": false}, "notes_on_the_results": {"notes": ["Those differ slightly, which adds to the error of any difference between the runs, and can by itself fail a check.", "Because of the f moments of Ce, none of the figures below is given as a value.", "They are fitted to E = −Σ J e·e over pairs of unit vectors, so a positive J favours parallel spins. There are 16 couplings, out to 8.4 Å, which take in those of longer bonds. Of the couplings, 9 are too small to tell from none, and taken as none. The fit has no separate term for one bond within that reach, at 8.24 Å, so its coupling is either missing or taken in by others. The fit misses the energies by 0.06 meV per spin, where those energies span 1.8 meV per spin. With only 7 of the couplings it misses by 0.11, so the others may be standing in for something else, and the results are rough. The spins are Ce 1.0 μB, by the orders' net moments. Spin–orbit coupling is left out, and the functional describes the f moments of Ce badly, so what follows may be far from the truth.", "The chief couplings in meV, each with the first atom's number of such neighbours: Ce–Ce +0.23 (1 at 4.28 Å), +0.37 (2 at 4.40 Å), +0.41 (1 at 4.47 Å), +0.28 (2 at 4.54 Å), +0.04 (2 at 5.35 Å), +0.15 (2 at 6.85 Å), +0.09 (2 at 6.97 Å).", "All of one atom's couplings add up to: Ce +2.51 meV.", "In the model this order is stable against every small turn, so no spiral, canting or other order lies lower.", "In a classical Monte Carlo (UppASD) it orders at 6.7 K, against 9.7 K in mean field. The Curie–Weiss temperature is +9.7 K for these classical spins.", "Magnons, by UppASD's linear spin-wave theory without anisotropy: their band is 7.0 meV wide, and the stiffness D of ħω = Dq² is 13 meV Å², the geometric mean of three principal values that run from 3.6 to 28. That is an exchange stiffness A of 0.06 pJ/m.", "The remaining notes are on the crystal's structure and ground state.", "Another structure of this formula, one built by analogy with a form of DySCl, in space group P2_1/c, lies 6 meV per atom below the crystal.", "The magnetic order is undecided, since the lowest states are too close to rank with confidence."]}, "run_times": {"this_property": ["r²SCAN+rVV10 single point, 21 runs (spin-polarised): from 9.1 min (24 atoms, 36 k-points) to 61 min (48 atoms, 24 k-points) on 16 vCPUs (Intel Xeon), summing to 11 h.", "r²SCAN+rVV10 single point, 2 runs (48 atoms, 3×3×3 k-mesh, spin-polarised): 1.9 to 3.0 min each on 16 vCPUs (Intel Xeon).", "UppASD, classical Heisenberg Monte Carlo temperature scan with the model's ground state and spin waves (8 spins and 48 couplings per cell, supercells of some thousands of spins): 30 s on 16 vCPUs (AMD EPYC).", "Together these used 184 vCPU-hours."]}}